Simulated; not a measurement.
{"formula": "TaMn2", "space_group": "P6_3/mmc", "property": "surface energy and work function", "of": {"face": "(1 0 -1 0)", "termination": "Mn, with 2 Ta at 0.12 Å beneath it as cut"}, "method": {"name": "r²SCAN on a slab", "program": "dft", "known_error": "In our r²SCAN tests on four faces of Fe and Ni, work functions were 0.25 to 1.0 eV too low, and Fe's mean surface energy matched measurement; other magnets' are untested."}, "notes": ["The slab was started in the crystal's magnetic order, and no other was tried at the face.", "The surface stress is rough: in our test on one face of a metal, it went from 0.8 to 1.9 N/m with the mesh and the thickness.", "The moments are sizes, for each element's outermost atoms, however deep those lie. Each is within a sphere whose radius is about 0.4 of its atom's shortest bond, so a change in that bond at the face changes the value by that alone.", "The cut breaks 39.8 Ta–Mn (2.88 to 2.95 Å), 10.0 Mn–Mn (2.38 Å) and 10.0 Ta–Ta (3.15 Å) bonds per nm², for the two new faces together.", "The slab is bare and stoichiometric. A learned potential (PET-OMat) chose its cut and starting positions, from which r²SCAN relaxed it. A reconstruction may have been missed, and no other thickness was tried.", "The values leave out spin–orbit coupling.", "The remaining notes are on the crystal's structure and ground state.", "A non-collinear magnetic order, of which none was calculated, may be lower.", "r²SCAN can give a metal moments that are too large, or that the real one lacks, and can choose the wrong order."], "caution": "The crystal's structure or ground state is in some doubt; see the notes after the results.", "values": {"surface_energy_J_per_m2": 2.53, "work_function_eV": 4.19, "tensile_surface_stress_averaged_over_directions_N_per_m": -0.2, "outer_atoms_move_out_from_slab_middle_A": {"Mn": 0.17}, "moment_within_spheres_of_topmost_atoms_μB": {"Mn": 3.92}, "their_moment_within_spheres_in_the_crystal_μB": {"Mn": 2.74}}, "structure": {"cell": {"a": 4.972, "c": 7.988}, "sites": [["Ta", "4f", "1/3", "2/3", 0.0683], ["Mn", "2a", 0, 0, 0], ["Mn", "6h", 0.8284, 0.6568, 0.25]], "relaxed_in": "r²SCAN", "starting_structure": "a calculated one from the Materials Project", "slab": {"atoms": 48, "thickness_A": 17.0, "surface_cell": {"a": 5.03, "b": 7.99, "gamma": 90.0}}}, "ground_state": {"method": "r²SCAN", "program": "dft", "energy_above_hull_meV_per_atom": 0, "magnetic_order": "antiferromagnetic"}, "notes_on_the_results": {"notes": ["Another cut of this face gives 2.68 J/m².", "The remaining notes are on the crystal's structure and ground state.", "In its magnetic order, a distortion strains the crystal by up to 1.1% and shifts atoms by up to 0.06 Å, which is averaged out in the structure that is given."]}, "run_times": {"this_property": ["The learned potential PET-OMat, first guess at the structure, which DFT may not use (24 atoms): 12 s on 4 vCPUs (AMD EPYC).", "The learned potential PET-OMat, screening and relaxations of candidate slabs, 4 runs (at most 96 atoms): from 53 s (1 face) to 3.3 min (7 faces) on 16 vCPUs (Intel Xeon), summing to 6.8 min.", "r²SCAN relaxation in a fixed cell, 5 runs (spin-polarised, cell with vacuum): from 3.3 min (48 atoms, 40 k-points, 6 steps) to 12 min (72 atoms, 16 k-points, 7 steps) on 16 vCPUs (Intel Xeon), summing to 40 min.", "r²SCAN single point, 9 runs (spin-polarised): from 50 s (24 atoms, 616 k-points) to 12 min (72 atoms, 36 k-points, cell with vacuum) on 16 vCPUs (Intel Xeon), summing to 35 min.", "Together these used 22 vCPU-hours.", "These runs were for 5 cuts of its faces together."]}}